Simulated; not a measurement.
{"property": "migration barrier of a dopant or an impurity", "host": "Si2N2O", "host_structure": "orthorhombic", "guest": "C", "defect": "interstitial C", "charge": -2, "unpaired_electrons": 0, "choice_of_charge": "A rough first look in r²SCAN tried the charges +4, +2, 0 and −2, and set aside +4, for which it had no lowest form that held its carriers. This one was taken as the lowest of the rest over part of the gap. It needn't be the stable one at a given Fermi level.", "definition": "The highest point of the lowest path that was found on which the guest can travel without end in at least one direction, counted from the defect's lowest form (a form is a relaxed local minimum), at a fixed charge and spin. As for diffusion in equilibrium, the path needn't pass through that form, though a guest that starts there has to get out of it first. The guest may take a host atom's site while that atom stays beside it (within 3.3 Å for the lowest form, unless the path has a lower one, and about 4.7 Å on the way, or 0.3 Å more in the larger cell). It leaves out the energy to form the defect, and any trapping at others.", "method": "Plane-wave PAW DFT in our DFT code, on the host's r²SCAN lattice, with the supercell fixed and all atoms free. Forms were relaxed from many starts and joined by climbing-image elastic bands, in r²SCAN at 420 eV, in 80 sites with one mean-value k-point. The search then went on from its low forms and hops in 240 sites with the Γ point. In all it took 245 relaxations and 203 bands in r²SCAN. r²SCAN's barrier is from single points on the deciding structures, at 520 eV with one mean-value k-point. HSE06's adds to each of those the change from r²SCAN to HSE06 in the 80-site cell, where both relaxed the forms and the bands. HSE06 had no search of its own. The barrier has no spin polarisation. Single points at 420 eV, with the searches' k-points, then tested the lowest form and the highest saddle against r²SCAN's triplet and, if that lay under 2.5 eV above, against a start with opposite spins. Warnings about magnetism can come from those. A charged cell has a uniform background, and no correction, which would nearly cancel in a barrier. There is no zero-point, thermal, spin–orbit or added dispersion term.", "known_errors": "Against measured barriers of interstitials, r²SCAN missed 13 in covalent semiconductors, mostly silicon, by 0.11 eV on average (at worst 0.75 too low); 5 of H, Li and He in TiO₂, SnO₂ and In₂O₃ by 0.42 eV on average (at worst 1.15 too low); and 10 loosely measured ones, most in nitrides, by 0.43 eV on average (at worst 1.15 too low). HSE06 did about as well. None was of a halogen or in HfO₂, ZrO₂ or Al₂O₃, and a measured barrier can include trapping or be along a harder direction. The search can miss a lower form or path. A second one, with other random starts and twice the effort, moved 3 of 97 barriers by over 0.1 eV. VASP, on the same structures, came within 0.02 eV of 18 r²SCAN barriers of closed-shell defects in hosts with a gap, on average, and 0.11 at worst.", "migration_barrier_eV": {"r2SCAN": 2.24, "HSE06": 2.35}, "r2SCAN_barrier_is_for_travel": "along [0 0 1]", "directions": {"about": "These are r²SCAN's as relaxed, and those by extent count from form A. Directions and planes are in the conventional cell, and stand for their equivalents, which together may span more dimensions than one path does. All but the lowest had a lighter search, and so are upper bounds.", "r2SCAN_barriers_by_extent_of_travel_eV": {"along [0 0 1]": 2.24, "in all three dimensions": 2.81}, "if_it_never_rests_on_a_host_site": {"r2SCAN_barrier_eV": 2.62, "from_a_form_whose_r2SCAN_energy_is_eV": 0.25, "which_is": "C 0.5 Å from a site of O, with a displaced O atom 1.5 Å from it. Nearest to the guest are 1 O at 1.46 Å and 2 Si at 1.76 to 1.78 Å."}}, "path": {"about": "Structures and energies here are r²SCAN's as relaxed, before the final single points, and energies count from form A. A letter stands for all of a form's copies by symmetry, and a hop may be taken either way. Up to five of the lowest forms are listed, with those on the path. Other atoms than those named may lie well off their sites.", "forms": {"A": {"r2SCAN_energy_eV": 0.0, "is": "C on a site of N, with a displaced N atom 1.6 Å from it. Nearest to the guest are 1 N at 1.58 Å and 3 Si at 1.79 to 1.81 Å."}, "B": {"r2SCAN_energy_eV": 0.25, "is": "C 0.5 Å from a site of O, with a displaced O atom 1.5 Å from it. Nearest to the guest are 1 O at 1.46 Å and 2 Si at 1.76 to 1.78 Å."}, "C": {"r2SCAN_energy_eV": 0.25, "is": "C on a site of N, with a displaced N atom 1.6 Å from it. Nearest to the guest are 1 N at 1.58 Å and 3 Si at 1.76 to 1.80 Å."}, "D": {"r2SCAN_energy_eV": 0.31, "is": "C 0.4 Å from a site of N, with a displaced N atom 1.6 Å from it. Nearest to the guest are 1 N at 1.57 Å and 3 Si at 1.79 to 1.98 Å."}, "E": {"r2SCAN_energy_eV": 0.34, "is": "C 0.7 Å from a site of N, with a displaced N atom 1.5 Å from it. Nearest to the guest are 1 N at 1.48 Å and 2 Si at 1.75 to 1.77 Å."}, "F": {"r2SCAN_energy_eV": 0.86, "is": "C 0.7 Å from a site of N, with a displaced N atom 1.7 Å from it. Nearest to the guest are 1 N at 1.73 Å and 3 Si at 1.73 to 1.86 Å."}, "G": {"r2SCAN_energy_eV": 0.92, "is": "C between the sites. Nearest to the guest are 1 N at 1.53 Å, 1 Si at 1.72 Å and 2 Si at 1.97 to 2.04 Å."}, "H": {"r2SCAN_energy_eV": 1.04, "is": "C 0.5 Å from a site of O, with a displaced O atom 1.6 Å from it. Nearest to the guest are 1 O at 1.58 Å and 2 Si at 1.72 to 1.73 Å."}, "I": {"r2SCAN_energy_eV": 1.08, "is": "C 0.4 Å from a site of N, with a displaced N atom 1.7 Å from it. Nearest to the guest are 1 N at 1.71 Å and 3 Si at 1.73 to 1.79 Å."}, "J": {"r2SCAN_energy_eV": 1.76, "is": "C 0.9 Å from a site of N, with a displaced N atom 1.5 Å from it. Nearest to the guest are 1 N at 1.47 Å and 3 Si at 1.70 to 1.90 Å."}, "K": {"r2SCAN_energy_eV": 1.96, "is": "C between the sites. Nearest to the guest are 4 Si at 1.97 to 2.03 Å, 2 N at 2.35 Å and 1 O at 2.42 Å."}}, "hops": [{"hop": 1, "between": ["F", "A"], "largest_moves": "N by 1.1 Å and C by 0.8 Å", "r2SCAN_energies_along_it_eV": [0.86, 1.01, 1.25, 0.81, 0.41, 0.19, 0.0]}, {"hop": 2, "between": ["I", "F"], "largest_moves": "N by 1.0 Å", "r2SCAN_energies_along_it_eV": [1.08, 1.14, 1.22, 1.03, 0.86]}, {"hop": 3, "between": ["I", "D"], "largest_moves": "N by 1.1 Å and C by 0.7 Å", "r2SCAN_energies_along_it_eV": [1.08, 1.36, 1.12, 0.53, 0.31]}, {"hop": 4, "between": ["D", "J"], "largest_moves": "N by 1.2 Å and C by 0.9 Å", "r2SCAN_energies_along_it_eV": [0.31, 0.4, 1.25, 1.97, 1.76]}, {"hop": 5, "between": ["J", "G"], "largest_moves": "C by 1.5 Å", "r2SCAN_energies_along_it_eV": [1.76, 1.89, 1.66, 1.47, 1.18, 0.92]}, {"hop": 6, "between": ["K", "G"], "largest_moves": "C by 1.8 Å and O by 1.1 Å", "r2SCAN_energies_along_it_eV": [1.96, 2.24, 2.05, 1.78, 1.47, 1.14, 0.92], "is_the_highest": true}, {"hop": 7, "between": ["K", "H"], "largest_moves": "C by 1.1 Å and O by 1.0 Å", "r2SCAN_energies_along_it_eV": [1.96, 2.02, 1.64, 1.27, 1.15, 1.04]}, {"hop": 8, "between": ["G", "H"], "largest_moves": "C by 1.3 Å", "r2SCAN_energies_along_it_eV": [0.92, 2.11, 1.33, 1.08, 1.04, 1.04, 1.06, 1.07, 1.04]}], "a_sequence_of_hops_that_repeats": [1, 2, 3, 4, 5, 6, 7, 8, 5, 4, 3, 2, 1], "at_the_highest_saddle": "Nearest to the guest are 3 Si at 1.91 to 2.04 Å and 1 N at 2.24 Å."}, "r2SCAN_as_relaxed_by_sites_in_the_supercell_eV": {"80": 2.28, "240": 2.25, "80, for the larger cell's form and saddle": 2.29}, "structures": {"about": "The cells are the host's r²SCAN ones. The atoms are those within 4.5 Å of the guest, in Å from it, as r²SCAN relaxed them. The saddle needn't lie beside the lowest form.", "space_group": "Cmc2_1 (36)", "conventional_cell_ang": [[8.884, 0.0, 0.0], [0.0, 5.501, 0.0], [0.0, 0.0, 4.856]], "supercell_ang": [[8.884, 11.003, 0.0], [8.884, -11.003, 0.0], [8.884, 0.0, -14.568]], "lowest_form": ["C 0.00 0.00 0.00", "N 1.14 0.09 1.09", "Si 0.30 0.09 -1.76", "Si -1.14 1.20 0.68", "Si 0.42 -1.59 0.76", "Si 0.39 0.09 2.77", "N -0.84 1.32 2.36", "N -0.79 2.74 -0.08", "O -2.70 0.86 0.34", "O 1.86 0.39 -2.14", "N -0.08 -1.58 2.42", "N -0.14 -1.43 -2.52", "N -0.67 -2.84 -0.05", "N -0.68 1.32 -2.53", "O 1.87 -2.29 0.29", "Si -1.03 -2.66 -1.70", "Si -1.08 2.82 -1.76", "Si 3.31 -1.62 0.64", "N 3.79 -0.14 -0.14", "Si 3.40 0.04 -1.79", "O 1.86 0.55 3.37", "Si 0.20 3.92 0.67", "O 1.78 3.59 0.41", "O -2.62 -2.36 -1.99", "Si -1.08 -2.72 3.12", "Si -1.11 2.82 3.10", "Si -4.25 1.16 0.65", "Si -1.06 1.16 -4.18", "Si 0.23 -1.59 -4.18"], "highest_saddle": ["C 0.00 0.00 0.00", "Si 1.17 1.39 -0.60", "Si 1.20 -0.26 1.57", "Si -1.45 1.25 -0.70", "N 1.68 -0.14 -1.48", "Si -1.66 -0.33 1.73", "O -0.21 -0.84 2.27", "N 1.78 1.34 1.04", "O -0.17 2.19 -1.25", "N -1.98 1.23 0.99", "N -2.22 -0.09 -1.57", "N 2.29 -1.51 0.94", "Si 2.65 -1.36 -0.71", "N -2.66 -1.51 0.94", "Si -3.03 -1.34 -0.74", "Si 1.35 -0.27 -3.16", "O -0.22 -0.60 -3.45", "Si -1.79 -0.27 -3.19", "N 2.36 2.57 -1.41", "N 1.88 -0.06 3.32", "O -0.17 -3.81 -0.98", "N -2.68 2.54 -1.43", "N 2.32 -2.88 -1.48", "N -2.30 -0.06 3.37", "Si 2.73 2.52 1.76", "N -2.67 -2.87 -1.49", "Si -2.98 2.45 1.70", "O -0.17 1.67 3.90", "Si 2.68 -2.99 1.70", "Si 1.40 -4.12 -0.71", "N 1.76 1.24 -3.90", "O 4.23 -1.02 -0.99"]}, "warnings_in_any_run_including_those_set_aside": {"cutoff_below_recommended": "The cutoff of 420 eV is below the recommended 500 eV.", "neb_end_point": "The last end point is at least 0.112 eV higher than another geometry on the same side of the energy maximum, so the barrier from this end point is underestimated.", "lost_moment": "An atom or the cell lost its initial magnetic moment.", "barrier_in_doubt": "The path is highest at an end point, so it has no barrier, to the accuracy of force_tolerance."}, "run_times": ["a first look at one charge, with several r²SCAN relaxations side by side, in our DFT code (81 atoms): 198 s on 16 vCPUs (AMD EPYC).", "a stretch of the search, which is many r²SCAN relaxations and elastic bands, in our DFT code, 4 runs (81 to 241 atoms): 2,538 to 6,233 s each on 16 vCPUs (AMD EPYC).", "r²SCAN single point, in our DFT code, 2 runs (81 atoms): 14 to 16 s each on 16 vCPUs (AMD EPYC).", "r²SCAN single point, at the higher cutoff and on the finer mesh, in our DFT code, 4 runs (241 atoms): 37 to 61 s each on 16 vCPUs (AMD EPYC).", "relaxations in r²SCAN and then in HSE06, in our DFT code (81 atoms): 66 s on 16 vCPUs (AMD EPYC).", "elastic bands in r²SCAN and then in HSE06, with their ends' relaxations, in our DFT code, 3 runs (81 atoms): 277 to 727 s each on 16 vCPUs (AMD EPYC).", "HSE06 single point, in our DFT code (81 atoms): 52 s on 16 vCPUs (AMD EPYC).", "r²SCAN single points that test a closed shell against spin-polarised states, in our DFT code (241 atoms): 149 s on 16 vCPUs (AMD EPYC).", "r²SCAN and HSE06 single points that test a closed shell against spin-polarised states, in our DFT code, 2 runs (81 atoms): 140 to 150 s each on 16 vCPUs (AMD EPYC)."]}